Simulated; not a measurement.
{"material": "HfO2 with Si on 6.25% of the cation sites and Ti on 6.25% of the cation sites, stress-free", "series": ["Fluorite oxides with 2 Si on cation sites and 2 Ti on cation sites, in a cell of 32 formula units, stress-free: the host changes", "HfO2 with 2 Si on cation sites and 2 X on cation sites, in a cell of 32 formula units, stress-free: the element X changes", "HfO2 with n Si on cation sites and n Ti on cation sites, in a cell of 32 formula units, stress-free: the number n changes"], "method": "Plane-wave PAW DFT in our DFT code, with static nuclei, in a neutral periodic cell of 32 formula units, Hf28Si2Ti2O64. Structures were searched with the learned potential PET-MAD, which also proposed the steps, and relaxed on r²SCAN+rVV10's forces at the k-point (¼, ¼, ¼). Values in r²SCAN, PBEsol and LDA are each relaxed again in that functional, on its own lattice, and HSE06's are single points on the r²SCAN+rVV10 structures. Energies, gaps and charges are taken on four k-points that include Γ, after a search for lower electronic states, which also tries spin in the main method, and in the others if the gap is narrow. A gap is between the last filled and the first empty level there, a defect's included. The smooth cutoff is centred at 570 eV, or 510 eV in HSE06. The cell's edges are free and its angles held. The polar phase's long axis is a, its polar and spacer layers alternate along b, and its polar axis is c. Space groups are those of the pure oxides. The starting state was tested for a plateau by relaxing its atoms further, towards 0.001 eV/Å, and then its cell if they moved, and any fall of over 0.5 meV per formula unit was kept. The reversed states and any minimum on a route weren't tested so. The cations are in one fixed quasi-random arrangement. Coordinations are Hoppe's effective ones, with their weighted bond lengths. The dopants' and vacancies' sites aren't searched again in the reversed state, so it can differ in energy. Uniform reversal is a climbing elastic band on which the rows of anions along c are held in step, as is the ions' net shift along a and b. The atoms are otherwise free. A barrier is its top over the starting state. That top wasn't tested for a second unstable direction, so a lower way may lie beside it. The polarisation is half the charge that a reversal moves along c, by Berry phases. Those phases, and the images' and the reversed state's energies, are at (¼, ¼, ¼). The steepest slope is the field along c at which the band's own path would run downhill throughout. Nothing is relaxed in a field, so it only estimates the intrinsic coercive field. Real films switch by nuclei and moving walls, at lower fields. The free path holds no atoms, and its barrier depends on the cell's size. It was searched with PET-MAD, on which its way between the saddles rests. The other methods have only the saddle that is highest in the main one.", "known_errors": ["The checks against measurements give mean differences, for r²SCAN+rVV10 unless another method is named. Our marks were set beforehand. A value's is in brackets, and changes between compositions or stresses have to be within 50% of their size, with 80% going the right way.", "The polarisation by the tetragonal route, against spontaneous ones inferred from Y-doped HfO2 films: 12% off on 3 values (mark 20%). This met our marks.", "That polarisation, against √3 times the remanent one of (111) HfO2 films with Ce, Y or Zr: 2.1 times as large on 5 values (mark 20%); the changes are 46% off; 2 of 2 go the right way. This missed our marks. A remanent value counts only the part of a film that is polar and switches.", "The steepest slope of a uniform reversal's energy against its polarisation, on the route where it's least, against the coercive fields along c of (111) HfO2 films with Ce, Y or Zr: 7.7 times as large on 5 values (mark 50%). This missed our marks. Films switch by nuclei and moving walls.", "Barriers have no measured values. Other dopants weren't checked, nor the effects of vacancies or strain.", "VASP's r²SCAN+rVV10 differs by 4% on 22 barriers (of 74 meV per formula unit on average).", "In undoped crystals, on 24 barriers (of 106 meV per formula unit on average), the differences from the RPA are 5% for r²SCAN+rVV10, 7% for r²SCAN, 5% for PBEsol, 9% for LDA and 12% for HSE06.", "The free path is searched twice, the second time harder, and the lower sound one is kept. ", "Our DFT code warns that the Berry phases' mesh is coarse, but 2×2×4 k-points changed 15 polarisations by 0.3% at most.", "Another quasi-random arrangement of the dopants changed 48 uniform barriers by 11% on average, and 37 meV per formula unit at most."], "doubts": ["Some of these results are doubtful; see the notes after them."], "starting_state": {"r²SCAN+rVV10": {"a_b_c_A": [5.3, 4.967, 5.022], "volume_per_cation_site_A3": 33.05, "by_element": {"Si": {"coordination": 4.9, "bond_A": 1.762, "bader_charge_e": 3.31}, "Hf": {"coordination": 6.3, "bond_A": 2.108, "bader_charge_e": 2.73}, "Ti": {"coordination": 5.4, "bond_A": 1.951, "bader_charge_e": 2.36}, "O": {"coordination": 2.9, "bond_A": 2.057, "bader_charge_e": -1.37}}, "mean_anion_shifts_from_fluorite_A": {"tetragonal_along_a": 0.415, "polar_along_c": 0.155, "antipolar_along_c": 0.247}}, "gap_eV": {"r²SCAN+rVV10": 3.43, "HSE06": 4.74}}, "uniform_reversal": {"by the tetragonal structure": {"motion": "The threefold oxygens go back through their fluorite sites, and the same layers end polar.", "barrier_meV_per_formula_unit": {"r²SCAN+rVV10": 25.8, "r²SCAN": 23.2, "PBEsol": 26.8, "LDA": 29.6, "HSE06": 30.0}, "polarisation_uC_per_cm2": {"r²SCAN+rVV10": 33.7, "r²SCAN": 26.5, "PBEsol": 35.2, "LDA": 39.7}, "steepest_slope_as_a_field_there_and_back_MV_per_cm": {"r²SCAN+rVV10": [13.3, 12.3], "r²SCAN": [16.9, 16.0], "PBEsol": [13.6, 9.8], "LDA": [11.5, 12.4]}, "reversed_state's_energy_meV_per_formula_unit": {"r²SCAN+rVV10": 18.5, "r²SCAN": 21.9, "PBEsol": 14.5, "LDA": 9.3}, "r²SCAN+rVV10": {"tetragonal_minimum": "a distorted one, in which only 54% of the Hf and Zr that could have eight bonds keep them", "note": "A structure on the way lies below both polar states, so they're only metastable against it.", "anions'_mean_travel_against_the_cations_A": 0.366, "effective_charge_of_an_anion_over_that_travel_e": -1.9, "images": {"charge_switched_uC_per_cm2": [0.0, 4.2, 8.5, 11.7, 15.6, 21.9, 28.0, 31.8, 38.3, 47.7, 59.2, 62.4, 67.4], "energy_meV_per_formula_unit": [0.0, 2.7, 1.4, -2.1, -11.9, -21.0, -24.2, -16.3, -0.6, 16.4, 26.1, 22.9, 18.5], "largest_force_left_eV_per_A": 0.04}}, "top": {"r²SCAN+rVV10": {"a_b_c_A": [5.289, 4.986, 5.003], "volume_per_cation_site_A3": 32.98, "by_element": {"Si": {"coordination": 4.4, "bond_A": 1.74, "bader_charge_e": 3.29}, "Hf": {"coordination": 6.2, "bond_A": 2.106, "bader_charge_e": 2.73}, "Ti": {"coordination": 5.1, "bond_A": 1.967, "bader_charge_e": 2.35}, "O": {"coordination": 2.9, "bond_A": 2.055, "bader_charge_e": -1.37}}, "mean_anion_shifts_from_fluorite_A": {"tetragonal_along_a": 0.404, "polar_along_c": -0.166, "antipolar_along_c": -0.215}}, "gap_eV": {"r²SCAN+rVV10": 3.51, "HSE06": 4.81}}}, "with the layers changing roles": {"motion": "The spacer layers turn polar as the polar ones turn into spacers. Halfway is the Pbcn structure, or the tetragonal one where the antipolar shift vanishes.", "barrier_meV_per_formula_unit": {"r²SCAN+rVV10": 23.2, "PBEsol": 22.6, "HSE06": 5.9}, "HSE06_along_the_band": {"about": "The r²SCAN+rVV10 top is image 9, where the start is 0. HSE06 was run on each inner image whose r²SCAN+rVV10 energy over the start is positive and exceeds 80% of HSE06's at that top, and its highest counts as its top. Its own path wasn't relaxed.", "energy_by_image_meV_per_formula_unit": {"1": -1.1, "2": 1.1, "3": -2.7, "4": -7.4, "5": -11.0, "6": -10.8, "7": -9.5, "8": -4.3, "9": 1.7, "10": 5.9, "11": 4.5}}, "polarisation_uC_per_cm2": {"r²SCAN+rVV10": 32.2, "PBEsol": 33.8, "LDA": 37.9}, "steepest_slope_as_a_field_there_and_back_MV_per_cm": {"r²SCAN+rVV10": [7.0, 6.1], "PBEsol": [7.1, 6.1]}, "reversed_state's_energy_meV_per_formula_unit": {"r²SCAN+rVV10": 2.8, "PBEsol": 1.2, "LDA": -0.7}, "no_field": "In LDA the band takes another way, or is too irregular for one.", "antipolar_shift_near_halfway_A": {"r²SCAN+rVV10": 0.34, "PBEsol": 0.34, "LDA": 0.04}, "r²SCAN+rVV10": {"anions'_mean_travel_against_the_cations_A": 0.349, "effective_charge_of_an_anion_over_that_travel_e": -1.91, "images": {"charge_switched_uC_per_cm2": [0.0, 6.7, 14.2, 23.2, 26.3, 28.7, 30.4, 31.7, 35.4, 39.6, 48.3, 56.4, 64.4], "energy_meV_per_formula_unit": [0.0, 5.8, 16.2, 21.5, 21.1, 20.6, 20.5, 21.1, 22.7, 23.5, 18.1, 8.2, 2.8], "largest_force_left_eV_per_A": 0.04}}, "top": {"r²SCAN+rVV10": {"a_b_c_A": [5.464, 4.912, 5.068], "volume_per_cation_site_A3": 34.01, "by_element": {"Si": {"coordination": 5.4, "bond_A": 1.803, "bader_charge_e": 3.31}, "Hf": {"coordination": 5.8, "bond_A": 2.083, "bader_charge_e": 2.73}, "Ti": {"coordination": 5.6, "bond_A": 1.956, "bader_charge_e": 2.38}, "O": {"coordination": 2.8, "bond_A": 2.042, "bader_charge_e": -1.37}}, "mean_anion_shifts_from_fluorite_A": {"tetragonal_along_a": 0.493, "polar_along_c": -0.064, "antipolar_along_c": 0.312}}, "gap_eV": {"r²SCAN+rVV10": 3.69, "HSE06": 5.0}}}, "across the cation planes": {"motion": "The threefold oxygens go on through a plane of cations, by the Pbcm structure. That moves charge the opposite way to the other two routes.", "barrier_meV_per_formula_unit": {"r²SCAN+rVV10": 164.7, "PBEsol": 164.0, "LDA": 158.8, "HSE06": 195.7}, "polarisation_uC_per_cm2": {"r²SCAN+rVV10": 89.8, "PBEsol": 88.5, "LDA": 86.7}, "steepest_slope_as_a_field_there_and_back_MV_per_cm": {"r²SCAN+rVV10": [24.2, 23.2], "PBEsol": [24.1, 22.3], "LDA": [25.4, 22.6]}, "reversed_state's_energy_meV_per_formula_unit": {"r²SCAN+rVV10": 5.5, "PBEsol": 2.5, "LDA": -1.3}, "r²SCAN+rVV10": {"anions'_mean_travel_against_the_cations_A": 0.908, "effective_charge_of_an_anion_over_that_travel_e": -2.04, "images": {"charge_switched_uC_per_cm2": [0.0, 9.2, 15.0, 27.2, 39.0, 49.4, 63.1, 79.6, 98.8, 113.3, 127.8, 141.4, 154.3, 166.6, 172.9, 179.6], "energy_meV_per_formula_unit": [0.0, 15.8, 28.3, 52.0, 100.6, 125.4, 139.1, 155.2, 164.6, 156.7, 137.3, 120.7, 81.9, 31.5, 16.3, 5.5], "largest_force_left_eV_per_A": 0.05}}, "top": {"r²SCAN+rVV10": {"a_b_c_A": [5.224, 4.897, 5.031], "volume_per_cation_site_A3": 32.18, "by_element": {"Si": {"coordination": 4.0, "bond_A": 1.669, "bader_charge_e": 3.29}, "Hf": {"coordination": 6.3, "bond_A": 2.118, "bader_charge_e": 2.72}, "Ti": {"coordination": 5.0, "bond_A": 1.94, "bader_charge_e": 2.33}, "O": {"coordination": 2.8, "bond_A": 2.039, "bader_charge_e": -1.36}}, "mean_anion_shifts_from_fluorite_A": {"tetragonal_along_a": 0.355, "polar_along_c": 0.658, "antipolar_along_c": 0.655}}, "gap_eV": {"r²SCAN+rVV10": 3.56, "HSE06": 4.82}}}}, "easiest_uniform_route": {"r²SCAN+rVV10": "with the layers changing roles", "PBEsol": "with the layers changing roles", "HSE06": "with the layers changing roles"}, "lowest_free_path_found": {"search": "PET-MAD relaxed 14 paths, towards 3 reversed states. The one that was kept, by its r²SCAN+rVV10 top, began as the route with the layers changing roles, taken as a moving front. It has 2 high summits in PET-MAD, of which r²SCAN+rVV10 refined 2.", "barrier_meV_per_formula_unit": null}, "changes": {"from": "HfO2, stress-free", "the barrier to uniform reversal by the tetragonal structure, in meV per formula unit": {"r²SCAN+rVV10": -59.8, "r²SCAN": -61.4, "PBEsol": -53.0, "LDA": -49.3, "HSE06": -50.2, "methods_agree_on_the_sign": "yes"}, "the barrier to uniform reversal with the layers changing roles, in meV per formula unit": {"HSE06": -46.1, "methods_agree_on_the_sign": "yes among these, but there is no value in r²SCAN and LDA"}, "the barrier to uniform reversal across the cation planes, in meV per formula unit": {"r²SCAN+rVV10": -3.0, "PBEsol": -6.5, "LDA": -7.4, "HSE06": -4.4, "methods_agree_on_the_sign": "yes among these, but there is no value in r²SCAN"}, "the polarisation that reverses by the tetragonal structure, in μC/cm²": {"r²SCAN+rVV10": -20.2, "r²SCAN": -25.7, "PBEsol": -19.2, "LDA": -17.2, "methods_agree_on_the_sign": "yes"}, "the polarisation that reverses across the cation planes, in μC/cm²": {"r²SCAN+rVV10": 21.6, "PBEsol": 20.8, "LDA": 19.3, "methods_agree_on_the_sign": "yes among these, but there is no value in r²SCAN"}}, "r²SCAN+rVV10_structure_at_the_top_with_the_layers_changing_roles": {"cell_A": [[10.929, 0.0, 0.0], [0.0, 9.825, 0.0], [0.0, 0.0, 10.136]], "fractional_positions": {"Si": "0.0380 0.0024 0.0096; 0.5394 0.5028 0.5125", "Hf": "0.0343 0.9972 0.5179; 0.9740 0.2332 0.2494; 0.9801 0.2435 0.7670; 0.0190 0.4906 0.0224; 0.0155 0.4981 0.5070; 0.9809 0.7658 0.2635; 0.9803 0.7651 0.7782; 0.2322 0.0059 0.2569; 0.2406 0.9931 0.7727; 0.2752 0.2631 0.0296; 0.2726 0.2606 0.5232; 0.2112 0.4963 0.7639; 0.2749 0.7426 0.0055; 0.2702 0.7454 0.5045; 0.5092 0.0013 0.0123; 0.5127 0.9871 0.5249; 0.4799 0.2699 0.2858; 0.4769 0.2655 0.7671; 0.5366 0.5032 0.0097; 0.4736 0.7401 0.2634; 0.7064 0.9961 0.2655; 0.7170 0.9945 0.7684; 0.7700 0.2460 0.0031; 0.7748 0.2413 0.5096; 0.7329 0.4912 0.2688; 0.7309 0.5062 0.7500; 0.7793 0.7605 0.0216; 0.7801 0.7550 0.5170", "Ti": "0.2153 0.5005 0.2663; 0.4672 0.7351 0.7478", "O": "0.1674 0.1067 0.0938; 0.0837 0.1146 0.3588; 0.1755 0.1120 0.6193; 0.0694 0.0925 0.8650; 0.0930 0.3688 0.1656; 0.1715 0.3908 0.4138; 0.0818 0.3739 0.6552; 0.1546 0.3671 0.9119; 0.1760 0.6029 0.1069; 0.0742 0.6092 0.3492; 0.1718 0.6053 0.5992; 0.0753 0.6120 0.8647; 0.0698 0.9013 0.1473; 0.1593 0.8698 0.3932; 0.0998 0.8670 0.6580; 0.1599 0.8784 0.9168; 0.4176 0.1439 0.1218; 0.3261 0.1511 0.3610; 0.4210 0.1387 0.6147; 0.3306 0.1395 0.8707; 0.3334 0.3833 0.1874; 0.4312 0.3872 0.4463; 0.3267 0.3644 0.6838; 0.4131 0.3771 0.9271; 0.4284 0.6427 0.0897; 0.3166 0.6347 0.3377; 0.4403 0.6275 0.5847; 0.3253 0.6413 0.8335; 0.3304 0.8682 0.1542; 0.4062 0.8704 0.4039; 0.3450 0.8670 0.6500; 0.4106 0.8686 0.8959; 0.6691 0.1102 0.1024; 0.5689 0.1085 0.3648; 0.6684 0.1034 0.6033; 0.5747 0.1158 0.8575; 0.5917 0.3753 0.1588; 0.6584 0.3722 0.4143; 0.5715 0.4005 0.6523; 0.6620 0.3796 0.8965; 0.6773 0.6133 0.1106; 0.5653 0.5896 0.3601; 0.6730 0.5965 0.5776; 0.5729 0.6208 0.8384; 0.5722 0.8805 0.1647; 0.6547 0.8685 0.4189; 0.5828 0.8625 0.6734; 0.6659 0.8877 0.9284; 0.9350 0.1218 0.0799; 0.8246 0.1339 0.3425; 0.9268 0.1385 0.5973; 0.8223 0.1436 0.8400; 0.8425 0.3676 0.1509; 0.9106 0.3670 0.3996; 0.8335 0.3675 0.6563; 0.9103 0.3743 0.9053; 0.9275 0.6437 0.1059; 0.8307 0.6384 0.3572; 0.9216 0.6371 0.6156; 0.8237 0.6527 0.8530; 0.8249 0.8650 0.1840; 0.9168 0.8725 0.4231; 0.8407 0.8755 0.6730; 0.9298 0.8881 0.9361"}}, "notes_on_the_results": {"doubts": ["The cell that is listed as the polar phase is strongly distorted, and lies 32% of the way to the tetragonal phase. The other energies count from it.", "In r²SCAN, the reversed state of the route with the layers changing roles relaxed to a structure nearer to the tetragonal phase. It ended 0.33 Å rms from the pure tetragonal phase, with 1 atom over 0.7 Å from its sites, and 28% of the way to the Pbcn phase.", "In LDA the band with the layers changing roles settled on another way than in r²SCAN+rVV10, so its top (23.3 meV per formula unit) isn't counted as this route's barrier.", "In r²SCAN, the reversed state of the route across the cation planes relaxed to a structure nearer to the Pbcn phase. It ended 0.35 Å rms from the pure Pbcn phase, with 1 atom over 0.7 Å from its sites, and 50% of the way to the polar phase.", "The structure found as the free path's top lies no higher than an end of its path in r²SCAN+rVV10 (-6.7 meV per formula unit) and HSE06 (-7.4 meV per formula unit), so no barrier is given.", "r²SCAN+rVV10 found no saddle near the free path's top, which was only relaxed across PET-MAD's path, and wasn't relaxed in other functionals.", "The free path's top lies at 0.09 eV a cell in PET-MAD and -0.21 in r²SCAN+rVV10, where an atom has moved 0.85 Å from the path. So the search is a poor guide here, and it wasn't tested that this saddle still joins the two states."]}, "run_times": ["tighter r²SCAN+rVV10 relaxations of the phases in our DFT code, 15 runs (96 atoms): 69 to 138 s each on 8 vCPUs (AMD EPYC 9755).", "one route's r²SCAN+rVV10 relaxations and elastic bands in our DFT code, with starts and steps from PET-MAD, 4 runs (96 atoms): 973 to 2,042 s each on 8 vCPUs (AMD EPYC 9755).", "a search for paths with PET-MAD, and its r²SCAN+rVV10 saddles in our DFT code, 2 runs (96 atoms): 1,617 to 2,309 s each on 16 vCPUs (Intel Xeon 6975P-C).", "r²SCAN+rVV10 single points in our DFT code, with a search for lower electronic states and Bader charges (96 atoms): 2,739 s on 8 vCPUs (AMD EPYC 9755).", "the phases, bands and saddle relaxed again in r²SCAN, in our DFT code, with steps from PET-MAD (96 atoms): 1,653 s on 8 vCPUs (AMD EPYC 9755).", "tighter r²SCAN relaxations of the phases in our DFT code (96 atoms): 391 s on 8 vCPUs (AMD EPYC 9755).", "r²SCAN single points in our DFT code, with a search for lower electronic states (96 atoms): 866 s on 8 vCPUs (AMD EPYC 9755).", "the phases, bands and saddle relaxed again in PBEsol, in our DFT code, with steps from PET-MAD (96 atoms): 2,623 s on 8 vCPUs (AMD EPYC 9755).", "tighter PBEsol relaxations of the phases in our DFT code (96 atoms): 331 s on 8 vCPUs (AMD EPYC 9755).", "PBEsol single points in our DFT code, with a search for lower electronic states (96 atoms): 228 s on 8 vCPUs (AMD EPYC 9755).", "the phases, bands and saddle relaxed again in LDA, in our DFT code, with steps from PET-MAD (96 atoms): 3,709 s on 8 vCPUs (AMD EPYC 9755).", "tighter LDA relaxations of the phases in our DFT code (96 atoms): 363 s on 8 vCPUs (AMD EPYC 9755).", "LDA single points in our DFT code, with a search for lower electronic states (96 atoms): 292 s on 8 vCPUs (AMD EPYC 9755).", "HSE06 single points in our DFT code, with a search for lower electronic states, 2 runs (96 atoms): 79 to 97 s each on one H100.", "r²SCAN+rVV10 single points in our DFT code, with a search for lower electronic states and Berry phases (96 atoms): 3,452 s on 8 vCPUs (AMD EPYC 9755).", "r²SCAN single points in our DFT code, with a search for lower electronic states and Berry phases (96 atoms): 1,315 s on 8 vCPUs (AMD EPYC 9755).", "PBEsol single points in our DFT code, with a search for lower electronic states and Berry phases (96 atoms): 805 s on 8 vCPUs (AMD EPYC 9755).", "LDA single points in our DFT code, with a search for lower electronic states and Berry phases (96 atoms): 1,431 s on 8 vCPUs (AMD EPYC 9755).", "r²SCAN+rVV10 single points in our DFT code, with a search for lower electronic states, 2 runs (96 atoms): 372 to 447 s each on 8 vCPUs (AMD EPYC 9755)."]}